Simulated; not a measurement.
{"formula": "LaInS2", "space_group": "P6_3/mmc", "property": "spin–orbit splittings at the band edges", "method": {"name": "r²SCAN with spin–orbit coupling", "program": "dft", "known_error": "In our tests on 11 semiconductors with no atom heavier than tellurium, r²SCAN's split-off energies were typically 5% under the measured ones (in Carrier and Wei, arXiv:cond-mat/0403409), while its gaps are usually too narrow, and its spin splittings have had only one test against measurement (Sakano et al., arXiv:1205.3005)."}, "notes": ["The bands, and so the gap, were made self-consistent with spin–orbit coupling, with no atom moved.", "The crystal has an inversion, which with time reversal keeps every level twofold, so no band's spins are split.", "The remaining notes are on the crystal's structure and ground state.", "The gap in r²SCAN+rVV10 is typically 20 to 30% too narrow, by our tests."], "values": {"r²SCAN_gap_without_the_coupling_eV": 1.59, "r²SCAN_gap_with_the_coupling_eV": 1.58, "valence_top_at": "Γ", "conduction_bottom_at": "K", "valence_spin_splitting_meV": 0, "valence_spin_splitting_coefficient_α_eV_Å": 0, "conduction_spin_splitting_meV": 0, "conduction_spin_splitting_coefficient_α_eV_Å": 0}, "structure": {"cell": {"a": 4.215, "c": 14.838}, "sites": [["La", "2a", 0, 0, 0], ["In", "2c", "1/3", "2/3", 0.25], ["S", "4f", "1/3", "2/3", 0.6051]], "relaxed_in": "r²SCAN+rVV10", "starting_structure": "a calculated one from the Alexandria database"}, "ground_state": {"method": "r²SCAN+rVV10", "program": "dft", "energy_above_hull_meV_per_atom": 150, "magnetic_order": "none"}, "notes_on_the_results": {"notes": ["Without the coupling, neither edge is a threefold level that lies clear of the other bands, so no split-off energy is given."]}, "run_times": {"this_property": ["r²SCAN single point, 2 runs (8 atoms): 8 s (72 k-points) and 14 s (243 k-points) on 4 vCPUs (AMD EPYC).", "r²SCAN single point with band energies, 2 runs (8 atoms, 72 k-points): 12 s (bands at 17 k-points) and 13 s (bands at 47 k-points) on 4 vCPUs (AMD EPYC).", "r²SCAN+SOC single point with band energies (8 atoms, 72 k-points, with a search for the band edges over many further k-points): 8 s on 16 vCPUs (AMD EPYC).", "Together these used 5.3 vCPU-minutes."]}}